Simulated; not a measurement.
{"subject": "Diffusion of one Nb adatom on bare Si(100), with buckled dimers (p(2×2))", "series": ["Adatoms on bare Si(100), with buckled dimers (p(2×2)), in which the adatom changes", "Nb adatoms on bare faces of compounds and semiconductors, in which the substrate changes"], "substrate": "The cell has H₁₆Si₅₆ and one adatom, in 10.87 × 10.87 Å at 90°, and is 24.7 Å high. The slab was cut from the bulk crystal, with 7 atomic layers and an H-capped back. The lowest 2 layers and their H are held. Its lattice constants are r²SCAN+rVV10's. The p(2×2) buckling stands in for the real face's closely related c(4×2). The clean slab was relaxed in each semilocal method, also from one random shake, which found nothing lower by over 0.02 eV.", "method": {"r²SCAN+rVV10": "Plane-wave PAW in the DFT code, with a cutoff of 510 eV (the middle of a smooth one), 2 × 2 k-points shifted off Γ, Gaussian smearing of 0.01 eV extrapolated to zero, and a dipole correction. Spin is collinear, with a free moment. Each site and saddle is converged to 0.03 eV/Å on DFT's own forces, and each saddle's DFT curvature along its path is negative or nearly zero, unless a doubt says otherwise. Forces had an SCF tolerance of 1e-6 eV an atom, which is looser than the default. Each energy had the default, and the program's search for lower electronic states.", "rev-vdW-DF2": "Converged in the same way in the same cell, with a cutoff of 510 eV. r²SCAN+rVV10's points didn't give its barriers, so it had a search of its own, from those paths.", "PBEsol": "Converged in the same way in the same cell, with a cutoff of 510 eV. r²SCAN+rVV10's points didn't give its barriers, so it had a search of its own, from those paths.", "HSE06+D3(BJ)": "Single points on r²SCAN+rVV10's structures, at 510 eV, with the search for lower electronic states. D3 has its published weights, under which its coefficients can jump along a path, so the barriers are HSE06's without it. Only each route's highest saddle was repeated.", "search": "The learned potential PET-MAD-S v1.6.0 and then PET-OMat-S v1.0.0, corrected to this case's 375 r²SCAN+rVV10 points, proposed the structures. From 17 unlike places it found 4 sites and traced 7 paths between sites. Exchange with the surface's atoms isn't covered. Every energy here is DFT's, but which sites a saddle joins, and the stability of each point in other directions, rest on that corrected potential. Further rounds let routes stop at minima beneath the surface that lie above the lowest site, but DFT converged no lower route, so the sites and routes are the earlier rounds'.", "left_out": "The energies have no zero-point or thermal part, and no spin–orbit coupling. The cell is neutral, and the surface has no defects but those named."}, "known_errors": ["Against 87 measured barriers on flat faces, mostly of metals, r²SCAN+rVV10's median error is 26% (0.08 eV), more often too high than too low, which misses our mark of 20%. Between cases that share an adatom or a substrate and differ by over 0.1 eV, it has the right order in 169 of 186 pairs, with a mean error of 47% of the mean difference. The measurements have errors too, and those of different laboratories sometimes differ severalfold. Only 9 of them aren't on metals (Ge(001), Si(001), TiO2(110), graphene), and there the median error is 31% (0.09 eV), or 26% in PBEsol.", "Against 26 measured adsorption energies of metal atoms, nearly all on metals, r²SCAN+rVV10's median error is 26% (0.53 eV; always guessing the measured median gives 15%), and it binds too strongly in 21. That misses our mark of 10%.", "A harder search from other starts, begun on another potential, was made for 19 random cases of this sort (4 slower ones, on the less symmetric faces above all, had not ended, and may do worse). It changed 1 of 18 barriers by over 0.03 eV (+0.12 eV), and 3 more had a value in only one of the searches. Rearranged structures are only met by chance, and it met one over 0.1 eV below the usual search's lowest in 4 of those cases. In one its lowest site was 0.1 eV (3%) lower.", "Thicker or wider slabs of this sort weren't tried with an adatom."], "meanings": "An adsorption energy is from the clean slab and the free atom, and is negative where the atom binds. A barrier for hopping is the highest saddle on the lowest route that was found from the adatom's lowest site to a copy of it, less that site's energy. A structure counts as rearranged, and not as a site, if an atom of the slab has left its place, or if the adatom lies over 2 Å below where it would touch the slab from above (by covalent radii).", "doubts": ["Some of these results are doubtful; see the notes after them."], "energies_eV": {"barrier for hopping, in the easiest direction": {"r²SCAN+rVV10": 1.657, "rev-vdW-DF2": 1.908, "PBEsol": 2.199, "HSE06": 1.562}, "adsorption energy": {"r²SCAN+rVV10": -5.746, "rev-vdW-DF2": -6.168, "PBEsol": -6.748, "HSE06+D3(BJ)": -5.534}, "adsorption energy in the rearranged structure": {"r²SCAN+rVV10": -6.353}}, "agreement_between_methods": ["The barrier for hopping spans 0.637 eV among these 4 methods, or 35% of their mean size.", "The adsorption energy spans 1.214 eV among these 4 methods, or 20% of their mean size.", "They agree on the sign of each energy that more than one of them gives."], "routes_in_r²SCAN+rVV10": {"barrier for hopping, in the easiest direction": "Routes of this height span the whole plane. On the corrected potential one of them has 6 moves, of 0.5, 3.5, 0.4, 0.4, 3.5 and 0.5 Å, and advances by (5.4, -5.4) Å."}, "sites_and_saddles_in_r²SCAN+rVV10": {"lowest site": {"nearest_neighbours_A": "2 Si at 2.45, 2 Si at 2.46, 2 Si at 2.64", "height_over_the_clean_slab's_outermost_atom_A": 0.4, "most_displaced_atom_of_the_slab": "Si, by 0.69 Å", "adatom's_Bader_charge_e": 0.9, "adatom's_Hirshfeld_moment_muB": 0.8, "cell's_moment_muB": 1.0, "highest_filled_and_lowest_empty_level_at_the_sampled_k_points_from_the_vacuum_eV": {"r²SCAN+rVV10": [-5.06, -4.66], "HSE06+D3(BJ)": [-5.25, -4.5]}, "atoms_around_the_adatom_A": "Nb 0.00 0.00 0.00; Si -0.48 -2.33 -0.57; Si 0.48 2.33 -0.57; Si -2.35 -0.46 -0.58; Si 2.35 0.46 -0.58; Si -1.22 1.22 -1.99; Si 1.22 -1.22 -1.99; Si 0.00 0.00 -3.52"}, "saddle of the hop": {"energy_over_the_lowest_site_eV": 1.657, "nearest_neighbours_A": "1 Si at 2.47, 1 Si at 2.50, 1 Si at 2.76", "height_over_the_clean_slab's_outermost_atom_A": 1.2, "most_displaced_atom_of_the_slab": "Si, by 0.49 Å", "adatom's_Bader_charge_e": 0.66, "adatom's_Hirshfeld_moment_muB": 2.55, "cell's_moment_muB": 3.0, "highest_filled_and_lowest_empty_level_at_the_sampled_k_points_from_the_vacuum_eV": {"r²SCAN+rVV10": [-4.36, -4.03], "HSE06+D3(BJ)": [-4.43, -3.86]}, "adatom's_rough_share_of_the_motion_along_the_path": 0.8, "atoms_around_the_adatom_A": "Nb 0.00 0.00 0.00; Si -1.05 -1.65 -1.52; Si 1.70 1.14 -1.44; Si -0.11 0.19 -2.75; Si 0.72 -3.28 -1.20; Si 3.31 -0.50 -1.93"}, "other site 1": {"energy_over_the_lowest_site_eV": 0.042, "nearest_neighbours_A": "2 Si at 2.43, 2 Si at 2.44, 2 Si at 2.48, 1 Si at 2.88", "height_over_the_clean_slab's_outermost_atom_A": -0.07, "most_displaced_atom_of_the_slab": "Si, by 0.63 Å", "adatom's_Bader_charge_e": 0.83, "adatom's_Hirshfeld_moment_muB": 0.0, "atoms_around_the_adatom_A": "Nb 0.00 0.00 0.00; Si -2.37 -0.50 -0.17; Si 2.37 0.50 -0.17; Si 0.45 2.40 -0.13; Si -0.44 -2.40 -0.13; Si -1.36 1.38 -1.54; Si 1.36 -1.38 -1.54; Si 0.00 0.00 -2.88"}, "rearranged structure": {"energy_over_the_lowest_site_eV": -0.606, "place": "beneath the surface", "nearest_neighbours_A": "1 Si at 2.48, 2 Si at 2.53, 2 Si at 2.57, 4 Si at 2.76", "height_over_the_clean_slab's_outermost_atom_A": -1.66, "most_displaced_atom_of_the_slab": "Si, by 1.25 Å, with its neighbours 2 Si at 2.33, 1 Nb at 2.57 Å", "adatom's_Hirshfeld_moment_muB": 0.03, "cell's_moment_muB": 1.0, "highest_filled_and_lowest_empty_level_at_the_sampled_k_points_from_the_vacuum_eV": {"r²SCAN+rVV10": [-4.85, -4.48]}, "atoms_around_the_adatom_A": "Nb 0.00 0.00 0.00; Si 0.00 0.00 -2.48; Si -1.68 -1.68 -0.87; Si 1.68 1.68 -0.87; Si -1.28 1.28 1.83; Si 1.26 -1.26 1.86; Si 2.72 -0.20 0.38; Si 0.20 -2.72 0.38; Si -2.73 0.20 0.37; Si -0.20 2.73 0.37; Si -3.47 -1.88 1.06; Si 1.88 3.47 1.06; Si 3.51 1.89 0.98; Si -1.89 -3.51 0.98"}}, "in_the_other_searches": {"rev-vdW-DF2": {"lowest site": {"nearest_neighbours_A": "2 Si at 2.45, 2 Si at 2.46, 2 Si at 2.48, 1 Si at 2.87", "size_of_the_adatom's_moment_muB": 0.0}, "saddle of the easiest hop": {"nearest_neighbours_A": "1 Si at 2.46, 1 Si at 2.49, 1 Si at 2.72", "size_of_the_adatom's_moment_muB": 2.32}}, "PBEsol": {"lowest site": {"nearest_neighbours_A": "2 Si at 2.43, 2 Si at 2.44, 2 Si at 2.47, 1 Si at 2.83", "size_of_the_adatom's_moment_muB": 0.0}, "saddle of the easiest hop": {"nearest_neighbours_A": "1 Si at 2.45, 1 Si at 2.48, 1 Si at 2.65", "size_of_the_adatom's_moment_muB": 2.26}}}, "clean_surface": {"band_edges_on_a_Γ_centred_2x2_mesh_from_the_vacuum_eV": {"r²SCAN+rVV10": [-5.36, -4.98], "HSE06+D3(BJ)": [-5.52, -4.79]}, "the_same_at_the_k_points_of_the_adatom's_runs,_which_can_miss_the_edges": {"r²SCAN+rVV10": [-5.35, -4.9], "HSE06+D3(BJ)": [-5.51, -4.7]}}, "free_atom": {"moment_muB": {"r²SCAN+rVV10": 5.0, "rev-vdW-DF2": 5.0, "PBEsol": 5.0, "HSE06+D3(BJ)": 5.0}, "has_fractional_occupations_in": ["rev-vdW-DF2", "PBEsol"]}, "notes_on_the_results": {"doubts": ["r²SCAN+rVV10 converged on a lower saddle than the one given, which the search's last paths don't include, so it may have missed a lower route.", "The search met a structure in which the atom has gone beneath the surface, or displaced or reacted with its atoms, and which is 0.61 eV lower in r²SCAN+rVV10. So any barriers are those of a metastable adatom, and the barrier to that structure, which wasn't calculated, may be lower.", "In r²SCAN+rVV10 a path between sites that is lower than the hop leads down into a rearranged structure, on the corrected potential. It wasn't counted as a hop, so the atom may well sink or react before it hops, and no rates are given.", "At the rearranged structure an atom far from the adatom has moved by 0.4 Å, so its energy probably depends on the cell's size.", "In r²SCAN+rVV10 the other site 1 has partly filled or nearly touching levels, so the energy and moment there may depend on the cell and the k-mesh, and no polaron was sought.", "For the lowest site, saddle of the hop and clean slab, the program warned in HSE06+D3(BJ) that D3's coefficients switch near this geometry, which affects the adsorption energy.", "In r²SCAN+rVV10, rev-vdW-DF2, PBEsol and HSE06+D3(BJ) the spin differs between a site and its saddle. The barrier assumes that it changes freely, and a crossing of the two states elsewhere on the path could lie higher."]}, "run_times": ["r²SCAN+rVV10 relaxation of a clean slab (72 atoms): 61 s on 16 vCPUs (AMD EPYC).", "search for sites and paths on the learned potential PET-MAD-S v1.6.0 (73 atoms): 563 s on 8 vCPUs (AMD EPYC).", "r²SCAN+rVV10 single points that steer the search in the DFT code, 45 runs (73 atoms): 58 to 766 s each on 16 vCPUs (AMD EPYC, Intel Xeon, Intel Xeon 6975P-C, Intel Xeon Platinum 8488C).", "search for sites and paths on the learned potential PET-OMat-S v1.0.0, corrected to the DFT points so far, 10 runs (73 atoms): 133 to 6,510 s each on 8 vCPUs (AMD EPYC, Intel Xeon).", "r²SCAN+rVV10 points that settle a minimum, and its search for lower states, in the DFT code, 7 runs (73 atoms): 119 to 399 s each on 16 vCPUs (AMD EPYC).", "r²SCAN+rVV10 points that settle a saddle, and its search for lower states, in the DFT code, 10 runs (73 atoms): 263 to 1,021 s each on 16 vCPUs (AMD EPYC, AMD EPYC 9755, Intel Xeon).", "search for sites and paths on the learned potential PET-OMat-S v1.0.0, corrected to the DFT points so far, 21 runs (73 atoms): 727 to 9,755 s each on 16 vCPUs (AMD EPYC, Intel Xeon).", "r²SCAN+rVV10 single points that steer the search in the DFT code, 25 runs (73 atoms): 11 to 34 s each on one H100.", "r²SCAN+rVV10 points that settle a saddle, and its search for lower states, in the DFT code, 14 runs (73 atoms): 38 to 131 s each on one H100.", "r²SCAN+rVV10 points that settle a minimum, and its search for lower states, in the DFT code, 6 runs (73 atoms): 41 to 69 s each on one H100.", "r²SCAN+rVV10 single point of a clean slab, with the search for lower states, in the DFT code (72 atoms): 67 s on 16 vCPUs (AMD EPYC).", "r²SCAN+rVV10 states of a free atom in the DFT code (1 atoms): 89 s on 8 vCPUs (AMD EPYC).", "r²SCAN+rVV10 single point of a clean slab, for its band edges, in the DFT code (72 atoms): 7 s on one H100.", "r²SCAN+rVV10 single points for the adatom's vibrations in the DFT code, 2 runs (73 atoms): 176 to 262 s each on 16 vCPUs (Intel Xeon).", "rev-vdW-DF2 relaxation of a clean slab, 2 runs (72 atoms): 26 to 85 s each on 16 vCPUs (AMD EPYC).", "rev-vdW-DF2 single point of a clean slab, with the search for lower states, in the DFT code (72 atoms): 47 s on 16 vCPUs (AMD EPYC).", "rev-vdW-DF2 states of a free atom in the DFT code (1 atoms): 48 s on 8 vCPUs (AMD EPYC).", "rev-vdW-DF2 points that settle a saddle, and its search for lower states, in the DFT code, 3 runs (73 atoms): 190 to 334 s each on 16 vCPUs (AMD EPYC, Intel Xeon).", "rev-vdW-DF2 points that settle a minimum, and its search for lower states, in the DFT code, 5 runs (73 atoms): 126 to 559 s each on 16 vCPUs (Intel Xeon).", "rev-vdW-DF2 single points that steer the search in the DFT code, 31 runs (73 atoms): 27 to 511 s each on 16 vCPUs (AMD EPYC, AMD EPYC 9755, Intel Xeon).", "PBEsol relaxation of a clean slab, 2 runs (72 atoms): 13 to 61 s each on 16 vCPUs (AMD EPYC).", "PBEsol single point of a clean slab, with the search for lower states, in the DFT code (72 atoms): 36 s on 16 vCPUs (AMD EPYC).", "PBEsol states of a free atom in the DFT code (1 atoms): 17 s on 8 vCPUs (AMD EPYC).", "PBEsol points that settle a saddle, and its search for lower states, in the DFT code (73 atoms): 154 s on 16 vCPUs (AMD EPYC).", "PBEsol points that settle a minimum, and its search for lower states, in the DFT code, 2 runs (73 atoms): 105 to 279 s each on 16 vCPUs (Intel Xeon).", "PBEsol single points that steer the search in the DFT code, 9 runs (73 atoms): 25 to 105 s each on 16 vCPUs (AMD EPYC, Intel Xeon).", "HSE06+D3(BJ) single point of a clean slab, with the search for lower states, in the DFT code (72 atoms): 26 s on one H100.", "HSE06+D3(BJ) states of a free atom in the DFT code (1 atoms): 251 s on 8 vCPUs (AMD EPYC).", "HSE06+D3(BJ) single point of a clean slab, for its band edges, in the DFT code (72 atoms): 10 s on one H100.", "HSE06+D3(BJ) single points, with the search for lower states, in the DFT code (73 atoms): 53 s on one H100."]}